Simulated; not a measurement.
{"formula": "ScP5", "space_group": "P2_1/m", "property": "band gap under pressure", "method": {"name": "r²SCAN, from cells of slightly less and more volume with the shape and atoms relaxed, at 0 K", "program": "dft", "known_error": "In our tests of r²SCAN on nine mostly stiff crystals without moments, the gap's dE/d ln V was on average 1.0 eV from the measured one and its dE/dP 7 meV per GPa, though a soft crystal's error per GPa can be many times that."}, "caution": "Some of these results are doubtful; see the notes after them.", "structure": {"cell": {"a": 4.824, "b": 9.172, "c": 5.213, "beta": 103.18}, "sites": [["Sc", "2e", -0.0054, 0.25, 0.3465], ["P", "2e", 0.2624, 0.25, 0.8835], ["P", "4f", 0.2778, 0.5273, 0.4045], ["P", "4f", 0.3825, 0.5949, 0.04]], "relaxed_in": "r²SCAN", "starting_structure": "a calculated one, made by putting other elements into a structure from the Materials Project or the Crystallography Open Database and relaxing it with the learned potential PET-OMat"}, "values": {"gap_slope_with_pressure_meV_per_GPa": -14.3, "gap_slope_with_log_volume_eV": 1.02, "least_direct_gap_slope_with_log_volume_eV": 0.31, "hydrostatic_bulk_modulus_GPa": 71.6}, "ground_state": {"method": "r²SCAN", "program": "dft", "energy_above_hull_meV_per_atom": 44, "band_gap_eV": 0.44, "magnetic_order": "none"}, "notes_on_the_results": {"notes": ["With 2% less and more volume (steps of 0.02 in ln V), and the shape and atoms relaxed, the pressure changes by +1.49 and −1.38 GPa, which is a bulk modulus of 71.6 GPa. Each 1% of volume changes a by 0.40%, b by 0.25% and c by 0.32%, and the angles too.", "The r²SCAN gap changes by −22 meV when squeezed and by +19 meV when stretched, so dE/d ln V is 1.02 eV and dE/dP is −14.3 meV per GPa.", "The least direct gap changes by −6 meV when squeezed and by +7 meV when stretched, so its dE/d ln V is 0.31 eV and its dE/dP is −4.4 meV per GPa.", "A slope of under 1 eV in the volume is within the method's error, so even its sign is unsure.", "The remaining notes are on the crystal's structure and ground state.", "In r²SCAN, a gap as narrow as this crystal's is often half the real one, or less."]}, "run_times": {"this_property": ["r²SCAN relaxation in a fixed cell, 7 runs (12 atoms, 168 k-points): from 8 s (3 steps) to 19 s (5 steps) on 16 vCPUs (AMD EPYC), summing to 90 s.", "r²SCAN single point with band energies, 3 runs (12 atoms, 100 k-points, bands at 60 k-points): 5 to 7 s each on 16 vCPUs (AMD EPYC), summing to 18 s.", "Together these used 29 vCPU-minutes."]}}